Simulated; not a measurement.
{"property": "how strain changes a hop's barrier", "host": "zinc-blende ZnTe", "formula": "ZnTe", "defect": "an interstitial Br", "symbol": "Br_i", "method": "Plane-wave PAW DFT, in a supercell of 256 sites with one k-point away from Γ, Gaussian smearing of 0.01 eV and no symmetry, at 0 K and without vibrations, dispersion or spin–orbit coupling. The starts are the lowest form and the highest saddle of the lowest path for long-range travel that a search with elastic bands had found in r²SCAN, without strain and with an older build. r²SCAN relaxed the atoms to 0.005 eV/Å without strain, and to 0.01 at each strain of the series. The saddle, to twice those forces, came from a minimum-mode search that tested its curvature and order once but not its ends, and was mostly followed by relaxations across that mode and our own Newton steps along it. HSE06 and PBEsol each moved the atoms again, without strain. Each method has its own lattice and elastic constants, and its cutoff's middle is 450 eV in r²SCAN, 390 eV in HSE06 and 390 eV in PBEsol. Each relaxed cell was searched for lower electronic states. A strained one starts from the unstrained structure and magnetic order, so another form may come lower under strain. Dipoles come from the stress less the perfect supercell's, averaged over the defect's own symmetry. Charged formation energies have Kumagai and Oba's correction, with r²SCAN's static permittivity and its slope in the strain. Their dipoles take the band edge's own slope, in place of the program's estimated offset. A barrier is a plain difference of energies.", "known_error": "This kind missed its check against measurements. The main methods missed five measured migration volumes, all small, by 93% of their mean size on average. Only one was in a host with a gap, germanium, where r²SCAN has the right sign but over twice the size. No saddle's anisotropy was checked. A migration volume can depend on the supercell's size, mostly in oxides and Ge. In r²SCAN a larger supercell changed 13 of 77 migration volumes by over 10% and 0.5 Å³, with a median of 19% among those. Ten of them were among the 32 in oxides, and two among the five in Ge.", "definitions": "Strain and stress are positive in tension. The conventional cell's a lies along x and its b in the plane of x and y, and tensors are listed as xx, yy, zz, yz, xz and xy. The elastic dipole is minus the formation energy's slope in the strain, with the atoms' chemical potentials fixed. The relaxation volume is that energy's slope in the pressure, where 1 Å³ is 6.24 meV/GPa. It's the crystal's change of volume at a fixed number of sites. An atom's listed neighbours are only its nearest, and may leave out bonds that are over about a tenth longer. A charged defect's values depend on where its electrons go, and have the Fermi level tied to the valence band's top unless they name the conduction band. Where a strain splits either edge, dipoles and slopes take its mean. The barrier is the saddle's energy over the lowest form's, which needn't lie beside it, and leaves out the defect's formation. The migration dipole is the saddle's less the mean over the lowest form's orientations, and a positive migration volume means that pressure raises the barrier. Under biaxial strain the crystal is a film on the named plane with a free face, and under uniaxial stress a bar along the named direction with free sides, both by linear elasticity. Slopes are for the printed orientation under each equivalent plane or direction. The series takes at each sign the one that lowers the energy most, as if the defect could turn, and does so for the form and the saddle separately, so it gives the easiest copy of this hop, which needn't be enough for long-range travel. The barrier's slopes hold only while a strain splits the lowest form's orientations by less than kT.", "notes": ["This charge needn't be the stable one at a given Fermi level."], "host_crystal": {"space_group": "F-43m", "a_b_c_Å": {"r²SCAN": [6.114, 6.114, 6.114], "HSE06": [6.146, 6.146, 6.146], "PBEsol": [6.066, 6.066, 6.066]}, "volume_per_atom_Å3": {"r²SCAN": 28.57, "HSE06": 29.02, "PBEsol": 27.9}, "bulk_modulus_GPa": {"r²SCAN": 50, "HSE06": 48, "PBEsol": 50}, "elastic_constants_in_r²SCAN_GPa": {"C11": 72, "C12": 39, "C44": 34}, "band_gap_eV": {"r²SCAN": 1.8, "HSE06": 2.16, "PBEsol": 1.24}, "gap_under_pressure_meV_per_GPa": {"r²SCAN": 101.0, "HSE06": 109.3, "PBEsol": 94.1}}, "lowest_form": {"charge": -1, "net_spin_μB": 0, "structure_in_r²SCAN": {"point_group_within_0.04_Å": "-43m", "in_words": "One Br lies between the sites, with 4 Zn at 2.61 Å.", "nearest_atoms_Å": ["Br 0.00 0.00 0.00", "Zn 1.50 -1.50 1.50", "Zn -1.51 1.51 1.51", "Zn -1.51 -1.51 -1.51", "Zn 1.50 1.50 -1.50"]}, "Bader_charges_and_volumes_in_r²SCAN": "Br -0.64 e and 24.2 Å³; the perfect host's Te -0.61 e and 40.1 Å³; the perfect host's Zn +0.61 e and 17.0 Å³", "elastic_dipole_eV": {"r²SCAN": [10.5, 10.5, 10.5, 0.0, 0.0, 0.0], "HSE06": [9.8, 9.8, 9.8, 0.0, 0.0, 0.0], "PBEsol": [9.7, 9.7, 9.7, 0.0, 0.0, 0.0]}, "relaxation_volume_Å3": {"r²SCAN": 33.7, "HSE06": 32.9, "PBEsol": 31.0}, "relaxation_volume_with_the_Fermi_level_at_the_conduction_band_Å3": {"r²SCAN": 17.5, "HSE06": 15.4, "PBEsol": 15.9}}, "saddle": {"charge": -1, "net_spin_μB": 0, "structure_in_r²SCAN": {"point_group_within_0.04_Å": "m", "in_words": "One Br lies between the sites, with 1 Zn at 2.42 Å. One Te has 4 Zn at 2.53 to 2.72 Å, and lies 0.84 Å from a site of Te, which in the perfect crystal has 4 neighbours at a mean 2.65 Å. The host's other largest moves are Zn by 0.77 Å, Te by 0.72 Å, Zn by 0.65 Å and Zn by 0.53 Å.", "nearest_atoms_Å": ["Te -1.04 -1.04 0.43", "Br 1.04 1.04 -0.43", "Zn 0.53 0.53 1.88", "Zn -2.41 -2.41 2.06", "Zn 0.96 -1.92 -1.19", "Zn -1.92 0.96 -1.19", "Te 3.10 3.10 0.35", "Zn 4.49 4.49 1.90"]}, "Bader_charges_and_volumes_in_r²SCAN": "Br -0.65 e and 27.6 Å³; Te -0.58 e and 36.4 Å³", "elastic_dipole_eV": {"r²SCAN": [10.1, 10.1, 6.6, -2.1, -2.1, 10.0], "HSE06": [9.7, 9.7, 6.1, -2.0, -2.0, 9.3], "PBEsol": [8.6, 8.6, 5.4, -2.2, -2.2, 8.9]}, "relaxation_volume_Å3": {"r²SCAN": 28.8, "HSE06": 28.6, "PBEsol": 24.1}, "relaxation_volume_with_the_Fermi_level_at_the_conduction_band_Å3": {"r²SCAN": 12.7, "HSE06": 11.1, "PBEsol": 9.0}}, "hop": {"largest_moves_between_its_ends": "Br by (3.0, -3.0, 0.0) Å", "barrier_eV": {"r²SCAN": 0.7, "HSE06": 0.73, "PBEsol": 0.62}, "migration_dipole_eV": {"r²SCAN": [-0.3, -0.3, -3.9, -2.1, -2.1, 10.0], "HSE06": [-0.1, -0.1, -3.7, -2.0, -2.0, 9.3], "PBEsol": [-1.1, -1.1, -4.3, -2.2, -2.2, 8.9]}, "migration_volume_Å3": {"r²SCAN": -4.8, "HSE06": -4.4, "PBEsol": -6.9}, "slopes_of_the_barrier": {"meV_per_%_of_biaxial_strain": {"(0 0 1)": {"r²SCAN": -36, "HSE06": -38, "PBEsol": -26}, "(0 1 0), (1 0 0)": {"r²SCAN": 38, "HSE06": 37, "PBEsol": 42}}, "meV_per_%_of_strain_under_uniaxial_stress": {"[1 1 0]": {"r²SCAN": -118, "HSE06": -113, "PBEsol": -103}, "[1 -1 0]": {"r²SCAN": 83, "HSE06": 76, "PBEsol": 78}, "[1 0 -1], [0 1 -1]": {"r²SCAN": -2, "HSE06": -2, "PBEsol": -2}, "[0 1 1], [1 0 1]": {"r²SCAN": 40, "HSE06": 38, "PBEsol": 43}}}, "classical_rates_with_an_assumed_prefactor_of_1e13_per_s": {"at_400_°C": {"log10_of_hops_per_s": {"r²SCAN": 7.7, "HSE06": 7.6, "PBEsol": 8.3}, "factor_at_1_GPa_of_pressure": {"r²SCAN": 1.7, "HSE06": 1.6, "PBEsol": 2.1}, "range_of_the_methods_in_decades": 0.8}}}, "series_in_r²SCAN": {"hydrostatic_pressure": {"volume_change_%": [-1.5, 0.0, 1.5], "pressure_GPa": [0.77, 0.0, -0.72], "lowest_form": {"mean_distance_from_Br_to_its_4_nearest_Zn_Å": [2.597, 2.608, 2.618]}, "saddle": {"mean_distance_from_Br_to_its_1_nearest_Zn_Å": [2.419, 2.418, 2.418]}, "barrier_eV": [0.677, 0.703, 0.722]}, "biaxial_strain_on_(0 0 1)_unless_another_is_named": {"strain_%": [-2.0, -1.0, 0.0, 1.0, 2.0], "stress_GPa": [-1.47, -0.71, 0.0, 0.66, 1.27], "volume_change_per_unit_strain": 0.91, "lowest_form": {"mean_distance_from_Br_to_its_4_nearest_Zn_Å": [2.595, 2.602, 2.608, 2.614, 2.62]}, "saddle": {"plane": ["(0 1 0)", "(0 1 0)", null, "(0 0 1)", "(0 0 1)"], "mean_distance_from_Br_to_its_1_nearest_Zn_Å": [2.405, 2.411, 2.418, 2.406, 2.396]}, "barrier_eV": [0.585, 0.655, 0.703, 0.663, 0.615]}, "uniaxial_stress_along_[1 1 0]_unless_another_is_named": {"strain_%": [-1.0, 0.0, 1.0], "stress_GPa": [-0.69, 0.0, 0.66], "volume_change_per_unit_strain": 0.45, "lowest_form": {"mean_distance_from_Br_to_its_4_nearest_Zn_Å": [2.605, 2.608, 2.611]}, "saddle": {"direction": ["[1 -1 0]", null, "[1 1 0]"], "mean_distance_from_Br_to_its_1_nearest_Zn_Å": [2.416, 2.418, 2.407]}, "barrier_eV": [0.619, 0.703, 0.587]}}, "run_times": ["r²SCAN relaxation and search for lower states of the perfect supercell, in the DFT code (256 atoms): 494 s on 32 vCPUs (AMD EPYC).", "r²SCAN relaxation and search for lower states, in the DFT code (257 atoms): 729 s on 32 vCPUs (Intel Xeon 6975P-C).", "r²SCAN relaxations and searches for lower states under strain of the perfect supercell, in the DFT code, 5 runs (256 atoms): 1,006 to 2,135 s each on 32 vCPUs (AMD EPYC 9755, Intel Xeon 6975P-C).", "r²SCAN relaxations and searches for lower states under strain, in the DFT code (257 atoms): 5,397 s on 32 vCPUs (AMD EPYC 9755).", "r²SCAN saddle search and search for lower states, in the DFT code (257 atoms): 3,133 s on 32 vCPUs (AMD EPYC 9755).", "r²SCAN saddle searches and searches for lower states under strain, in the DFT code (257 atoms): 5,977 s on 32 vCPUs (AMD EPYC 9755).", "HSE06 relaxation and search for lower states of the perfect supercell, in the DFT code (256 atoms): 110 s on one H100.", "HSE06 relaxation and search for lower states, in the DFT code (257 atoms): 121 s on one H100.", "HSE06 saddle search and search for lower states, in the DFT code (257 atoms): 126 s on one H100.", "PBEsol relaxation and search for lower states of the perfect supercell, in the DFT code (256 atoms): 418 s on 32 vCPUs (AMD EPYC 9755).", "PBEsol relaxation and search for lower states, in the DFT code (257 atoms): 590 s on 32 vCPUs (AMD EPYC 9755).", "PBEsol saddle search and search for lower states, in the DFT code (257 atoms): 541 s on 32 vCPUs (AMD EPYC 9755)."]}